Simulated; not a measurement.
{"formula": "Tl2Au2UTe4", "space_group": "C2/m", "property": "effective masses", "method": {"name": "r²SCAN+rVV10 without spin–orbit coupling or phonons, as the bare bands' conductivity masses, averaged over each edge's carriers at 300 K", "program": "The DFT code and BoltzTraP2 26.3.1", "known_error": "We have no test on magnets or on f bands, whose masses depend strongly on the functional."}, "notes": ["A carrier's mass is the harmonic mean over directions.", "The distance to the next band is the least at one k-point, among the states within 0.1 eV of the edge.", "The moments are held in their order, which a real crystal may have lost at 300 K. Another order, even of nearly the same energy, can halve or double a heavy mass.", "Values are capped at 50 mₑ. A heavier mass is only rough, and the interpolation's noise can make it far too light.", "In reality an actinide's 5f bands are much changed by spin–orbit coupling and by correlation, which are left out, so the figures for any edge that is made of them are only a rough guide.", "The remaining notes are on the crystal's structure and ground state.", "A partly filled 5f shell has several states in r²SCAN, and a calculation can end in one that is up to 0.1 eV per atom above the lowest, with another gap and another ranking of the magnetic orders.", "The ground state's moments on uranium are the spins alone, without the orbital moments that spin–orbit coupling brings. The real moments on uranium, and their order, may be quite different, or they may vanish.", "Without spin–orbit coupling, a narrow gap in r²SCAN+rVV10 of a compound of Sb, Te, Hg or Tl can be too wide as well as too narrow.", "r²SCAN+rVV10 can choose the wrong magnetic order, or give one to a crystal that really has none."], "caution": "Some of these results are doubtful; see the notes after them.", "structure": {"cell": {"a": 15.63, "b": 4.353, "c": 8.515, "beta": 110.16}, "sites": [["Tl", "4i", 0.1322, 0, 0.5822], ["Au", "4i", 0.3189, 0, 0.0062], ["U", "2a", 0, 0, 0], ["Te", "4i", 0.202, 0, 0.2136], ["Te", "4i", 0.4873, 0, 0.2507]], "relaxed_in": "r²SCAN+rVV10", "starting_structure": "a calculated one from the Alexandria database"}, "values": {"electron_mass_mₑ": 2.9, "electron_masses_by_direction_mₑ": {"along b": 1.4, "at 10° from c": 4.3, "at 10° from the normal to the bc plane": 8.7}, "electron_density_of_states_mass_mₑ": 2.9, "effective_density_of_conduction_states_at_300_K_per_cm3": 1.3e+20, "distance_to_the_next_conduction_band_of_its_spin_eV": 0.27, "hole_mass_mₑ": 1.4, "hole_masses_by_direction_mₑ": {"along b": 0.47, "at 3° from [10−1]": 20, "at 26° from the normal to the ab plane": "over 50"}, "hole_density_of_states_mass_mₑ": 3.8, "effective_density_of_valence_states_at_300_K_per_cm3": 1.9e+20, "distance_to_the_next_valence_band_of_its_spin_eV": 0.04}, "ground_state": {"method": "r²SCAN+rVV10", "program": "dft", "energy_above_hull_meV_per_atom": 12, "magnetic_order": "antiferromagnetic"}, "notes_on_the_results": {"notes": ["Holes: 0.47 mₑ along b, 19.7 at 3° from [10−1] and 59 at 26° from the normal to the ab plane, with a harmonic mean of 1.36. Their density-of-states mass, with all bands and valleys, is 3.80 mₑ. At the edge's own wavevector, the next band of its spin lies 0.15 eV lower. Among the states within 0.1 eV of the edge, that vertical distance falls to about 0.04 eV.", "The gap of these bands, 0.26 eV, is well under HSE06's, 0.84, so their edges may be other states than the real ones, or have other shapes.", "The magnetic cell is twice as large as the crystal's primitive cell. That folds the bands, so the next band can be the same one, brought from another wavevector.", "The remaining notes are on the crystal's structure and ground state.", "Relaxing the crystal in its magnetic order failed or led to another order, so its structure is not its own minimum.", "The ground state's band edges weren't searched for again with spin–orbit coupling, so its gap with that may be too wide."]}, "run_times": {"this_property": ["r²SCAN+rVV10 single point with band energies, 7 runs (18 atoms, 180 k-points, spin-polarised): from 77 s (bands at 1 k-point) to 3.1 min (bands at 320 k-points) on 16 vCPUs (Intel Xeon), summing to 17 min.", "BoltzTraP2, band interpolation and Boltzmann transport (18 atoms, 16 bands, 549 irreducible k-points): 17 s on 4 vCPUs (Intel Xeon).", "Together these used 4.5 vCPU-hours."]}}